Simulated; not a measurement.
{"formula": "RbBiSeS", "space_group": "R3m", "property": "effective masses", "method": {"name": "r²SCAN+rVV10 without spin–orbit coupling or phonons, as the bare bands' conductivity masses, averaged over each edge's carriers at 300 K", "program": "The DFT code and BoltzTraP2 26.3.1", "known_error": "Without spin–orbit coupling, masses in compounds of Tl, Pb, Bi, Po or At can be far off, and in our tests on two lead chalcogenides were about four times the measured ones or more."}, "notes": ["A carrier's mass is the harmonic mean over directions.", "The distance to the next band is the least at one k-point, among the states within 0.1 eV of the edge.", "Spin–orbit coupling on its heavy atoms can change the masses markedly.", "Coordinates of k are in the reciprocal axes of the conventional cell.", "The remaining notes are on the crystal's structure and ground state.", "Without spin–orbit coupling, the gap in r²SCAN+rVV10 of a compound of Pb, Bi or Po can be far wider than the real one, as it is in PbTe and Bi₂Te₃.", "With spin–orbit coupling a gap in r²SCAN+rVV10 is usually too narrow, so it needn't be nearer the real one than the gap without."], "values": {"electron_mass_mₑ": 0.24, "electron_masses_by_direction_mₑ": {"in the ab plane": 0.17, "along c": 1.2}, "electron_density_of_states_mass_mₑ": 0.31, "effective_density_of_conduction_states_at_300_K_per_cm3": 4.3e+18, "conduction_bottom_at": "zone-boundary point k = (0, 0, 1.5)", "distance_to_the_next_conduction_band_eV": 1.42, "hole_mass_mₑ": 1.6, "hole_masses_by_direction_mₑ": {"in the ab plane": 1.2, "along c": 6.5}, "hole_density_of_states_mass_mₑ": 10, "effective_density_of_valence_states_at_300_K_per_cm3": 8.5e+20, "valence_top_at": "near k = (0.11, 0.11, 1.44)", "distance_to_the_next_valence_band_eV": 0.48}, "structure": {"cell": {"a": 4.181, "c": 23.81}, "sites": [["Rb", "3a", 0, 0, 0], ["Bi", "3a", 0, 0, 0.1622], ["Se", "3a", 0, 0, 0.5661], ["S", "3a", 0, 0, 0.7637]], "relaxed_in": "r²SCAN+rVV10", "starting_structure": "a calculated one from the Alexandria database"}, "ground_state": {"method": "r²SCAN+rVV10", "program": "dft", "energy_above_hull_meV_per_atom": 22, "magnetic_order": "none"}, "run_times": {"this_property": ["r²SCAN+rVV10 single point with band energies, 7 runs (4 atoms, 100 k-points): from 7 s (bands at 1 k-point) to 34 s (bands at 320 k-points) on 4 vCPUs (Intel Xeon), summing to 2.1 min.", "BoltzTraP2, band interpolation and Boltzmann transport (4 atoms, 2 bands, 647 irreducible k-points): 57 s on 4 vCPUs (AMD EPYC).", "Together these used 12 vCPU-minutes."]}}